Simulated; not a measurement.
{"formula": "Y4Ga2O9", "space_group": "P2_1/c", "property": "point defect", "of": {"defect": "interstitial O"}, "method": {"name": "HSE06 supercell at one k-point, with the atoms held where r²SCAN left them after a search in PBEsol, and corrected for its size", "program": "VASP 6.6.1, with our DFT code for the band gap and the permittivities, and pydefect 0.10.1 for the correction"}, "notes": ["Charges from +4 to −2 were calculated, in a supercell of 120 atoms whose images lie 11.4 Å apart. There, at one mean-value k-point, away from Γ, VASP relaxed 24 defect structures with PBEsol, and then, with r²SCAN, the best at each charge that the defect held. A relaxation stops, often at its first step in the second functional, once it is predicted to gain under 4 meV more in the first or 8 meV in the second, and that gain is counted. One that runs out of steps may have up to 50 meV left. The size correction (after Kumagai and Oba) uses a static permittivity of 12.8 to 14.7 by axis.", "VASP then ran HSE06 on six of the defect's structures and on the perfect cell, with the atoms held. Those are the states that were stable in r²SCAN or might become so, and the hybrid hasn't tested any other charge. The valence-band top is the perfect cell's highest level, moved by r²SCAN's step from its k-point to the true top, and the gap of 5.3 eV is HSE06's by our DFT code.", "Each charge's spin was chosen at a k-point that splits degenerate levels, and in PBEsol unless another came close there, so a higher one may be the true one. Only its likeliest places were calculated, so a lower one may have been missed. Only the nearest neighbours are listed, so longer bonds may be left out.", "The remaining notes are on the crystal's structure and ground state.", "The gap in r²SCAN is typically 20 to 30% too narrow, by our tests."], "caution": "Some of these results are doubtful; see the notes after them.", "values": {"host_band_gap_eV": 5.34, "stable_charges": [3, 2, 1, 0, -2], "transition_levels": [{"charges": "+3/+2", "above_valence_band_eV": 0.06, "below_conduction_band_eV": 5.27}, {"charges": "+2/+1", "above_valence_band_eV": 0.23, "below_conduction_band_eV": 5.11}, {"charges": "+1/0", "above_valence_band_eV": 0.82, "below_conduction_band_eV": 4.51}, {"charges": "0/-2", "above_valence_band_eV": 2.57, "below_conduction_band_eV": 2.77}]}, "structure": {"cell": {"a": 7.359, "b": 10.535, "c": 11.307, "beta": 107.87}, "sites": [["Y", "4e", 0.0841, 0.115, 0.4095], ["Y", "4e", 0.236, 0.6183, 0.7201], ["Y", "4e", 0.2741, 0.1001, 0.7995], ["Y", "4e", 0.4079, 0.6309, 0.058], ["Ga", "4e", 0.0851, 0.6729, 0.3914], ["Ga", "4e", 0.4463, 0.1678, 0.1209], ["O", "4e", 0.0251, 0.5149, 0.3266], ["O", "4e", 0.0351, 0.2345, 0.7478], ["O", "4e", 0.1179, 0.7393, 0.5455], ["O", "4e", 0.1882, 0.0058, 0.6052], ["O", "4e", 0.3136, 0.2356, 0.9719], ["O", "4e", 0.3213, 0.7315, 0.387], ["O", "4e", 0.3342, 0.0009, 0.3915], ["O", "4e", 0.4333, -0.0018, 0.141], ["O", "4e", 0.4783, 0.2467, 0.7688]], "relaxed_in": "r²SCAN", "starting_structure": "a calculated one from the Materials Project"}, "ground_state": {"method": "r²SCAN", "program": "our DFT code", "energy_above_hull_meV_per_atom": 29, "magnetic_order": "none"}, "notes_on_the_results": {"notes": ["As the Fermi level rises through the gap, the defect's charge goes from +3 to +2, then +1, then 0, then −2. (+3/+2) lies 0.06 eV above the valence-band top and 5.27 eV below the conduction-band bottom. (+2/+1) lies 0.23 eV above the valence-band top and 5.11 eV below the conduction-band bottom. (+1/0) lies 0.82 eV above the valence-band top and 4.51 eV below the conduction-band bottom. (0/−2) lies 2.57 eV above the valence-band top and 2.77 eV below the conduction-band bottom. It takes more than one electron at once (negative U), and there the charge −1 lies 0.69 eV higher.", "Counting from the valence-band top, the study from r²SCAN's energies, in the same gap, has (+1/0) at 0.89 eV; (0/−2) at 2.43 eV.", "At a charge of −2, it has 2 Ga at 1.94 Å and 1 Y at 2.27 Å, and one O atom has moved 0.8 Å away from it. At a charge of 0, it has 1 O at 1.52 Å, and one O atom has moved 0.7 Å away from it. At a charge of +1, with one unpaired electron and 81% of the atoms' spin on two O, it has 1 O at 1.37 Å. At a charge of +2, it has 2 O at 1.48 Å, and one O atom has moved 0.9 Å towards it. At a charge of +3, with one unpaired electron and 64% of the atoms' spin on one O, it has 2 O at 1.46 Å, and one O atom has moved 0.9 Å towards it.", "At a charge of +2, HSE06 leaves a force of 1.5 eV/Å, net of any in the perfect cell, on an atom, so that state might gain up to some tenths of an eV by relaxing.", "That near the valence-band top, and at so high a charge, (+3/+2) and (+2/+1) may not lie in the gap at all, given the error of the correction for the cell's size.", "The charge +2 is stable by only 0.09 eV, which is within this method's error, so it may not be stable at all. In the study in r²SCAN, the last hole at a charge of +3, +2 and +1 is bound hardly more deeply, if at all, than one that traps itself in the perfect crystal, which gains 0.83 eV with its self-interaction avoided. So it may belong or pass to the host, and those charges may not be stable. HSE06 often makes so wide a gap too narrow, by a few tenths of an eV or, in the widest, by over 2 eV, so levels may lie further from one edge or both than is given, and one just inside the true gap may be missed."], "on_the_method": {"known_error": "This sort of defect wasn't checked systematically, but donors' levels deeper than 0.1 eV were 0.3 eV from measured ones on average, and anion vacancies' 0.5 eV."}}, "run_times": {"this_property": ["Our DFT code, r²SCAN single point (60 atoms, 12 k-points): 13 s on 16 vCPUs (Intel Xeon).", "Our DFT code, HSE06 single point with band energies (60 atoms, 6 k-points, bands at 1 k-point): 2.7 min on 32 vCPUs (Intel Xeon).", "Our DFT code, r²SCAN single point with band energies (60 atoms, 24 k-points, bands at 4 k-points): 22 s on 16 vCPUs (Intel Xeon).", "Our DFT code, r²SCAN DFPT Γ-point phonons, permittivity and Born charges with their ground state (60 atoms, 12 k-points, further k-points of its own for the field's response): 8.4 min on 16 vCPUs (Intel Xeon).", "pydefect, finite-size charge corrections, 29 runs: 2 to 4 s each on 4 vCPUs, summing to 76 s.", "Its runs, timed or not, include those on the perfect crystal, and the semilocal search for the defect's structures."]}}